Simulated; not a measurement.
{"formula": "KCaBO3", "space_group": "P6_3/mmc", "property": "band gap", "method": {"name": "HSE06, without phonons or spin–orbit coupling, but for the values that name the coupling", "program": "dft", "known_error": "In our tests on crystals other than halides to which it gave 4 to 6 eV, HSE06 missed 14 measured band gaps by 0.4 eV on average, nearly always too narrow, and 28 edges of absorption by as much, either way."}, "values": {"band_gap_eV": 5.2, "gap_type": "direct", "valence_top_at": "Γ", "conduction_bottom_at": "Γ", "least_direct_gap_eV": 5.2, "band_gap_with_spin_orbit_eV": 5.2}, "structure": {"cell": {"a": 5.476, "c": 6.213}, "sites": [["K", "2c", "1/3", "2/3", 0.25], ["Ca", "2a", 0, 0, 0], ["B", "2d", "1/3", "2/3", 0.75], ["O", "6h", 0.8129, 0.6258, 0.25]], "relaxed_in": "r²SCAN", "starting_structure": "a calculated one from the Alexandria database"}, "ground_state": {"method": "r²SCAN", "program": "dft", "energy_above_hull_meV_per_atom": 0, "band_gap_eV": 4.09, "magnetic_order": "none"}, "notes_on_the_results": {"notes": ["Spin–orbit coupling doesn't change the gap in r²SCAN on this structure, and so is taken not to change HSE06's."]}, "run_times": {"this_property": ["HSE06 single point with band energies (12 atoms, 48 k-points, bands at 1 k-point): 22 s on 16 vCPUs (Intel Xeon).", "r²SCAN+SOC single point with band energies (12 atoms, 100 k-points, with a search for the band edges over many further k-points): 13 s on 16 vCPUs (Intel Xeon).", "Together these used 9.3 vCPU-minutes.", "Of these, the runs added for a study of the band edges with spin–orbit coupling (methods run: r²SCAN+SOC) used 3.5 vCPU-minutes.", "A calculation may also rest on runs that weren't added for it."]}}